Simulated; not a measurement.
{"reaction": "[Au(H₂O)₄]³⁺ + C₅H₇O₂⁻ ⇌ [Au(C₅H₇O₂)(H₂O)₃]²⁺ + H₂O", "what": "Binding of C₅H₇O₂⁻, to give Au(III) with 1 × acetylacetonate, at a net charge of +2", "ligand": {"name": "acetylacetonate", "as_a_neutral_molecule": "C₅H₈O₂", "SMILES_without_its_movable_protons,_and_with_its_donors_numbered": "CC(=[O:1])[CH-:3]C(C)=[O:2]"}, "about": "An equilibrium in water at 25 °C and infinite dilution, of the sort that decides what wet etches, cleans and polishes dissolve and keep in solution. A complex here has one central atom, and is given in its lowest form found, with whatever number of bound waters that has. Ions and ligands are crossed to fill series, so many of these species would really precipitate, polymerise or react further, or form too slowly to be seen, and none of that is considered.", "series": ["Binding of C₅H₇O₂⁻, to give M(III) with 1 × acetylacetonate, at a net charge of +2", "Binding of L, with a charge of −1, to give Au(III) with 1 × L, at a net charge of +2", "Binding of C₅H₇O₂⁻, to give Au(III) with n × acetylacetonate, at a net charge of +3 − n"], "method": {"solvent": "There are two models of the water, both inside a continuum. The fuller one gives each solute 12 explicit outer waters, beyond any that are bound to its centre. The other has no outer waters. The continuum has no hydrogen bonds, and hydrates small or highly charged ions too weakly, so without outer waters a reaction that neutralises charge is often too favourable by many powers of ten.", "structures": "The learned potential OrbMol-v2, with a cheap continuum and corrections from DFT, searched the number of bound waters, the donors, the protons' places, the shape and the conformation. The lowest forms were then relaxed in B3LYP-D4 by PySCF, in C-PCM water with SMD's radii, with def2-SVP on H to F, def2-TZVP on heavier atoms (less the main groups' f functions), and diffuse functions on N, chalcogens and halogens. They were ranked by their free energy in ωB97M-V, the main method, less 8 kJ/mol for each bound water, which is our estimate of its gain from outer waters. The lowest was given outer waters, as were any close second and any likely form with one or two more bound waters, which may last only among outer ones. The lowest of those was then taken, by that method and the potential's vibrations, or by DFT's own where those were in doubt. It's used in every method. The model with no outer waters uses the form from which that cluster was begun, which needn't be its own lowest. Except under its clusters, a species is described below as it is with no outer waters.", "outer_waters": "The learned potential searched about 250 arrangements of the outer waters on that form, and B3LYP-D4 relaxed the whole of the likeliest cluster in which the solute keeps its protons and ligands. Its vibrations are from one-sided differences of DFT's forces, less the potential's estimate of their anharmonic error. A solute X has the chemical potential of X(H₂O)₁₂, less that of (H₂O)₁₂ at a twelfth of the liquid's concentration. One minimum so stands for the liquid's many arrangements. Bound waters may come off as it relaxes, which leaves more than 12 outer ones, and those further ones are subtracted at water's own chemical potential. The solute's conformation isn't searched again among the waters, so it may keep an inner hydrogen bond that they would really open. A free ligand, or an ion with only water's ligands, usually has the mean of two or three independent searches. Any CCSD(T) value with outer waters is ωB97M-V's, plus what CCSD(T) changes in the reaction without them, in which each proton is for this counted as H₃O⁺ less H₂O. There is none if a species has another form among the waters.", "free_energies": "All methods share the terms for nuclear motion: a rigid rotor with B3LYP-D4's unscaled harmonic vibrations, from differences of its forces, with Grimme's free-rotor entropy for modes under about 100 cm⁻¹. Small imaginary wavenumbers, which waters' nearly free turns often give, count as real. The terms include the spin's multiplicity and the symmetry number, which for a complex and its clusters is that of its donors on the nearest ideal polyhedron, halved if it's chiral and its ligand isn't. A linear complex has the whole molecule's, if that is larger. Other forms, conformers and orbital degeneracy aren't counted. Solutes are at 1 mol/L, and water is the pure liquid.", "energies": "Final energies are single points by PySCF, in the def2-TZVPD basis with density fitting, in SMD's continuum of water at 25 °C, with SMD18's radii for Br and I and at least 2 Å for each metal. Elements past Kr have def2's scalar-relativistic core potentials, and there is no other relativity, no spin–orbit coupling and no counterpoise correction. The second continuum is C-PCM, with 1.2 times the van der Waals radii (1.32 Å for H, and at least 2.4 Å for metals) and no surface tensions. The values in a vacuum are on the same structures. There most ions with two or more negative charges don't bind their last electrons, which only the basis holds in. CCSD(T) is a composite estimate of its basis limit in a vacuum, with ωB97M-V's solvation energy added: Hartree–Fock in quadruple zeta, MP2's correlation extrapolated from triple and quadruple zeta (both by PySCF), and Psi4's DLPNO-CCSD(T) less its local MP2 in triple zeta, with its normal cut-offs, but for a tight one on pairs and looser ones on triples. The bases are jun-cc-pV(n+d)Z for H, B to F and Al to Cl, cc-pwCVnZ for the d block, and aug-cc-pwCVnZ less its highest diffuse shell for the heavier p block, with core potentials from Cu on. The d block's outer cores and the heavier p block's d shells are correlated, and other cores are frozen. On 14 small reactions of ours, the local approximation was 0.014 eV (0.6% of their mean size) from canonical CCSD(T) on average, and at most 0.04 eV (3%), and bound every complex a little too weakly.", "water": "With outer waters, a water molecule's chemical potential is the step from (H₂O)₁₂ to (H₂O)₁₃, by the means of about 16 searches of each. Without them, it's that of one molecule in the continuum, at 55.34 mol/L.", "properties": "Charges, spins and Wiberg's bond orders are of ωB97M-V's orbitals in SMD, in intrinsic atomic orbitals that are built on the free atoms' Hartree–Fock orbitals. The frontier levels are that calculation's too, where the lowest empty one is often a diffuse state, and the dipole is about the centre of mass.", "tests": "Of 464 species that were searched again with twice the starts, 13 came out over 14 kJ/mol lower with outer waters, which is 2.5 powers of ten in a constant, and 13 as much higher. The largest fall was 25 kJ/mol. Of 925 searches of outer waters on ions that had several, 1 ended over 25 kJ/mol above their middle one, or the lower of two. Such a stray is left out, but wouldn't be noticed in a complex with a ligand, which nearly always has only one. In 189 reactions with no outer waters, ωB97M-V/def2-QZVPPD was 2.9 kJ/mol from the main method on average (4.2% of their free energies' mean size). In 189 reactions with no outer waters, ωB97M-V by Psi4 was 0.9 kJ/mol from the main method on average (1.3% of their free energies' mean size).", "runs": "The runs below include those on rival forms, whose warnings needn't apply to the forms that are used."}, "doubts": ["Some of these results are doubtful; see the notes after them."], "results": [{"model": "with 12 outer waters", "equation": "[Au(H₂O)₄]³⁺ + C₅H₇O₂⁻ ⇌ [Au(C₅H₇O₂)(H₂O)₃]²⁺ + H₂O", "known_error": "Against 553 binding constants that were measured, or follow from measured constants, ωB97M-V's values with 12 outer waters were 2.5 powers of ten off on average (50% of their mean size), with a mean error of +1.8. The other methods' average misses were: PBE0-D3(BJ) 3.3, r²SCAN-D4 2.9, CCSD(T) 2.5 (on 131). Between like-charged cases that differ only in the ion or the ligand, the 2741 changes were off by 67% of their measured mean size, and 92% of the 1754 of a power of ten or more had the right sign. Within one oxidation state, the 2708 changes were off by 67% of their measured mean size, and 92% of the 1736 of a power of ten or more had the right sign. The check of ωB97M-V, whose marks were 2 powers of ten, 50% and 85%, was missed. For the 172 with a ligand that we class, like this one, as binding by two donors, the mean error was +2.3, with a standard deviation of 1.8. For the 51 with this case's charges, the mean error was +0.3, with a standard deviation of 2.1. For the 27 with this ligand, the mean error was +2.8, with a standard deviation of 1.5. Too few have this ion to give an error for those.", "scatter": "Independent searches of one solute's outer waters scatter by about 6 kJ/mol, which here is a standard deviation of about 1.3 in the value.", "log₁₀ K of binding": {"ωB97M-V": 24.1, "PBE0-D3(BJ)": 22.6, "r²SCAN-D4": 19.7, "CCSD(T)": 27.8}, "agreement": "The 4 methods agree in sign, and span 8.1, or 34% of ωB97M-V's value. They share the structures and the model of the water, whose errors aren't in that spread."}, {"model": "with no outer waters", "equation": "[Au(H₂O)₄]³⁺ + C₅H₇O₂⁻ ⇌ [Au(C₅H₇O₂)(H₂O)₃]²⁺ + H₂O", "known_error": "Against 553 binding constants that were measured, or follow from measured constants, ωB97M-V's values with no outer waters were 9.3 powers of ten off on average (185% of their mean size), with a mean error of +9.3. The other methods' average misses were: PBE0-D3(BJ) 10.0, r²SCAN-D4 10.1, LC-ωPBE-D3(BJ) 10.4, CCSD(T) 9.1 (on 188). Between like-charged cases that differ only in the ion or the ligand, the 2741 changes were off by 121% of their measured mean size, and 93% of the 1754 of a power of ten or more had the right sign. Within one oxidation state, the 2708 changes were off by 120% of their measured mean size, and 93% of the 1736 of a power of ten or more had the right sign. The check of ωB97M-V, whose marks were 2 powers of ten, 50% and 85%, was missed. For the 172 with a ligand that we class, like this one, as binding by two donors, the mean error was +9.8, with a standard deviation of 4.6. For the 51 with this case's charges, the mean error was +10.5, with a standard deviation of 5.4. For the 27 with this ligand, the mean error was +10.1, with a standard deviation of 3.0. Too few have this ion to give an error for those.", "log₁₀ K of binding": {"ωB97M-V": 48.1, "PBE0-D3(BJ)": 48.7, "r²SCAN-D4": 46.9, "LC-ωPBE-D3(BJ)": 49.0, "CCSD(T)": 51.7}, "agreement": "The 5 methods agree in sign, and span 4.8, or 10% of ωB97M-V's value. They share the structures and the model of the water, whose errors aren't in that spread.", "in_another_continuum": {"ωB97M-V in C-PCM": 64.5}}], "free_energy's_parts_kJ_per_mol": {"ωB97M-V energy in a vacuum": -1780.5, "ωB97M-V SMD solvation": 1493.1, "B3LYP-D4 nuclear motion, with spin and symmetry": 13.0, "total with no outer waters": -274.4, "ωB97M-V change to the model with outer waters": 136.7, "total with 12 outer waters": -137.7}, "species": [{"species": "[Au(H₂O)₄]³⁺", "spin": "singlet", "spins_tried": ["singlet"], "coordination_number": 4, "shape": "square planar", "bonds_to_the_centre": [{"donor": "H₂O", "B3LYP-D4_lengths_Å": [2.005, 2.006, 2.009, 2.01], "ωB97M-V_bond_orders": [0.42, 0.42, 0.41, 0.41]}], "ωB97M-V_charges_e": {"Au": 1.64, "H₂O, on average": 0.34}, "most_positive_proton": {"on": "O", "ωB97M-V_charge_e": 0.486, "B3LYP-D4_bond_length_Å": 0.983}, "ωB97M-V_levels_eV": {"highest filled": -14.018, "lowest empty": -3.319}, "ωB97M-V_dipole_D": 3.9, "ωB97M-V_SMD_solvation_energy_kJ_per_mol": -2178.4, "CCSD_T1_diagnostic": 0.0157, "B3LYP-D4_zero_point_energy_kJ_per_mol": 276.8, "B3LYP-D4_symmetric_stretch_of_the_bonds_to_the_centre_cm⁻¹": 516, "symmetry_number": 8, "searched": {"relaxations by the learned potential": 264, "constitutions ranked by DFT": 4, "forms that DFT began to relax": 7}, "its_clusters_with_outer_waters": [{"hydrogen_bonds_given_to_the_outer_waters": 8, "hydrogen_bonds_taken_from_them": 1, "ωB97M-V_charge_on_them_e": 1.13, "B3LYP-D4_bonds_to_the_centre_Å": {"H₂O": [1.992, 2.002, 2.002, 2.007]}, "ωB97M-V_chemical_potential_less_that_with_no_outer_waters_kJ_per_mol": -177.4}, {"hydrogen_bonds_given_to_the_outer_waters": 8, "hydrogen_bonds_taken_from_them": 0, "ωB97M-V_charge_on_them_e": 1.13, "B3LYP-D4_bonds_to_the_centre_Å": {"H₂O": [1.994, 1.999, 1.999, 2.001]}, "ωB97M-V_chemical_potential_less_that_with_no_outer_waters_kJ_per_mol": -181.1}, {"hydrogen_bonds_given_to_the_outer_waters": 8, "hydrogen_bonds_taken_from_them": 1, "ωB97M-V_charge_on_them_e": 1.11, "B3LYP-D4_bonds_to_the_centre_Å": {"H₂O": [1.993, 2.0, 2.009, 2.01]}, "ωB97M-V_chemical_potential_less_that_with_no_outer_waters_kJ_per_mol": -176.1}]}, {"species": "C₅H₇O₂⁻", "spin": "singlet", "ωB97M-V_most_negative_donor's_charge_e": -0.73, "ωB97M-V_levels_eV": {"highest filled": -7.917, "lowest empty": 1.159}, "ωB97M-V_dipole_D": 3.38, "ωB97M-V_SMD_solvation_energy_kJ_per_mol": -252.1, "CCSD_T1_diagnostic": 0.0166, "B3LYP-D4_zero_point_energy_kJ_per_mol": 285.4, "symmetry_number": 1, "searched": {"relaxations by the learned potential": 176, "constitutions ranked by DFT": 1, "forms that DFT began to relax": 3}, "its_clusters_with_outer_waters": [{"hydrogen_bonds_given_to_the_outer_waters": 0, "hydrogen_bonds_taken_from_them": 6, "ωB97M-V_charge_on_them_e": -0.41, "ωB97M-V_chemical_potential_less_that_with_no_outer_waters_kJ_per_mol": -14.3}, {"hydrogen_bonds_given_to_the_outer_waters": 0, "hydrogen_bonds_taken_from_them": 5, "ωB97M-V_charge_on_them_e": -0.37, "ωB97M-V_chemical_potential_less_that_with_no_outer_waters_kJ_per_mol": -11.1}, {"hydrogen_bonds_given_to_the_outer_waters": 0, "hydrogen_bonds_taken_from_them": 5, "ωB97M-V_charge_on_them_e": -0.37, "ωB97M-V_chemical_potential_less_that_with_no_outer_waters_kJ_per_mol": -7.1}]}, {"species": "[Au(C₅H₇O₂)(H₂O)₃]²⁺", "spin": "singlet", "spins_tried": ["singlet"], "coordination_number": 4, "shape": "square planar", "opposite_each_other": ["C of C₅H₇O₂ and H₂O", "H₂O and H₂O"], "bonds_to_the_centre": [{"donor": "C of C₅H₇O₂", "B3LYP-D4_lengths_Å": [2.083], "ωB97M-V_bond_orders": [0.68]}, {"donor": "H₂O", "B3LYP-D4_lengths_Å": [2.017, 2.038, 2.172], "ωB97M-V_bond_orders": [0.38, 0.35, 0.18]}], "ωB97M-V_charges_e": {"Au": 1.36, "C₅H₇O₂": 0.06, "H₂O, on average": 0.19}, "most_positive_proton": {"on": "O", "ωB97M-V_charge_e": 0.466, "B3LYP-D4_bond_length_Å": 0.978}, "ωB97M-V_levels_eV": {"highest filled": -10.764, "lowest empty": -1.977}, "ωB97M-V_dipole_D": 7.21, "ωB97M-V_SMD_solvation_energy_kJ_per_mol": -906.6, "CCSD_T1_diagnostic": 0.015, "B3LYP-D4_zero_point_energy_kJ_per_mol": 495.5, "symmetry_number": 2, "searched": {"relaxations by the learned potential": 220, "constitutions ranked by DFT": 15, "forms that DFT began to relax": 5}, "B3LYP-D4_harmonic_wavenumbers_cm⁻¹": "122i 55 69 85 98 130 134 154 165 174 190 221 228 275 321 366 391 422 474 495 502 520 540 577 600 624 705 735 805 850 915 932 962 986 1015 1041 1049 1110 1152 1196 1218 1329 1346 1352 1385 1408 1420 1429 1580 1585 1595 1705 1730 2617 3030 3036 3108 3113 3115 3170 3173 3175 3686 3690 3695 3769", "B3LYP-D4_atoms_Å": "Au 0.000 0.000 0.000; C 3.020 2.267 1.048; C 2.006 1.322 1.592; O 2.297 0.338 2.263; C 0.519 1.559 1.281; C 0.152 2.971 0.857; C -0.058 3.930 1.979; O 0.028 3.307 -0.318; H 2.851 3.274 1.465; H 4.034 1.926 1.291; H 2.885 2.347 -0.043; H -0.062 1.296 2.178; H -0.058 4.962 1.607; H -1.040 3.692 2.426; H 0.694 3.790 2.771; O 0.298 -1.256 1.577; O -0.529 -1.697 -1.248; O -0.125 1.186 -1.627; H 1.044 -0.870 2.125; H -0.486 -1.326 2.159; H -1.281 -1.508 -1.840; H -0.789 -2.478 -0.725; H -0.060 2.151 -1.271; H -0.994 1.087 -2.064", "its_clusters_with_outer_waters": [{"hydrogen_bonds_given_to_the_outer_waters": 5, "hydrogen_bonds_taken_from_them": 1, "ωB97M-V_charge_on_them_e": 0.59, "B3LYP-D4_bonds_to_the_centre_Å": {"C of C₅H₇O₂": [2.089], "H₂O": [2.006, 2.02, 2.114]}, "ωB97M-V_chemical_potential_less_that_with_no_outer_waters_kJ_per_mol": -61.3}], "the_first_cluster's_B3LYP-D4_atoms_Å": "Au 0.000 0.000 0.000; C 2.828 2.268 -0.656; C 2.412 1.489 0.553; O 3.211 0.807 1.185; C 0.963 1.541 1.031; C 0.268 2.883 0.878; C 0.086 3.660 2.139; O -0.097 3.310 -0.215; H 2.761 3.344 -0.424; H 3.858 2.014 -0.931; H 2.143 2.080 -1.495; H 0.944 1.232 2.079; H -0.354 4.644 1.936; H -0.561 3.078 2.817; H 1.059 3.763 2.649; O 0.264 -1.215 1.575; O -0.893 -1.578 -1.086; O -0.295 1.153 -1.632; H 0.295 -0.741 2.495; H -0.541 -1.844 1.688; H -1.899 -1.542 -0.966; H -0.560 -2.484 -0.814; H -0.226 2.103 -1.316; H -1.267 1.012 -1.978; O 2.290 -3.145 3.760; H 2.594 -2.212 3.675; H 2.362 -3.515 2.867; O -3.454 -1.243 -0.823; H -3.553 -0.971 0.126; H -3.893 -2.128 -0.906; O 0.030 -3.984 -0.490; H 0.735 -3.951 0.176; H 0.427 -4.419 -1.290; O -2.328 -4.742 0.616; H -2.346 -5.656 0.939; H -1.459 -4.630 0.155; O -0.301 -2.900 4.580; H 0.636 -3.100 4.321; H -0.467 -3.383 5.404; O 2.993 -0.443 3.658; H 3.066 0.000 2.780; H 3.745 -0.127 4.181; O 0.998 -5.165 -2.725; H 1.276 -4.516 -3.392; H 1.783 -5.717 -2.580; O -4.437 -3.779 -0.880; H -4.441 -4.200 -1.753; H -3.698 -4.211 -0.388; O -3.434 -0.561 1.805; H -4.269 -0.651 2.288; H -2.878 -1.321 2.101; O -1.724 -2.656 2.271; H -1.970 -3.480 1.785; H -1.346 -2.912 3.146; O 0.290 -0.249 3.937; H 1.266 -0.227 4.075; H -0.009 -1.073 4.384; O -2.687 0.833 -2.428; H -2.735 0.589 -3.366; H -3.074 0.070 -1.932"}], "notes_on_the_results": {"doubts": ["[Au(C₅H₇O₂)(H₂O)₃]²⁺: It has an imaginary wavenumber of 122i cm⁻¹, which was counted as real, so it may not be a minimum."]}, "run_times": ["a search by a learned potential (OrbMol-v2, with a cheap continuum), with single points by B3LYP-D4 in C-PCM water in PySCF, 3 runs (3 to 14 atoms): 18 to 142 s each on 8 vCPUs (AMD EPYC, Intel Xeon).", "relaxation of the likeliest forms by B3LYP-D4 in C-PCM water, in PySCF, 3 runs (3 to 14 atoms): 17 to 356 s each on 4 vCPUs (AMD EPYC).", "a search by a learned potential (OrbMol-v2, with a cheap continuum), with single points and forces by B3LYP-D4 in C-PCM water in PySCF (16 atoms): 75 s on 8 vCPUs (Intel Xeon).", "relaxation of the likeliest forms by B3LYP-D4 in C-PCM water, in PySCF, 3 runs (16 to 24 atoms): 182 to 528 s each on 8 vCPUs (AMD EPYC).", "vibrations by B3LYP-D4 in C-PCM water, in PySCF, 3 runs (3 to 14 atoms): 5 to 308 s each on 4 vCPUs (AMD EPYC).", "def2-TZVPD single points in PySCF, in four functionals in SMD water, and in ωB97M-V also in C-PCM and a vacuum, 9 runs (3 to 24 atoms): 11 to 993 s each on 4 vCPUs (AMD EPYC).", "a search of outer waters by a learned potential (OrbMol-v2, with a cheap continuum), 7 runs (49 to 60 atoms): 633 to 1,413 s each on 32 vCPUs (AMD EPYC, Intel Xeon).", "relaxation with outer waters by B3LYP-D4 in C-PCM water, in PySCF, 7 runs (49 to 60 atoms): 524 to 935 s each on 16 vCPUs (AMD EPYC).", "vibrations with outer waters by B3LYP-D4 in C-PCM water, in PySCF, 15 runs (49 to 60 atoms): 932 to 2,468 s each on 32 vCPUs (AMD EPYC, Intel Xeon).", "def2-TZVPD single points in PySCF, in three functionals in SMD water, 6 runs (49 to 50 atoms): 1,014 to 1,220 s each on 16 vCPUs (AMD EPYC).", "a search by a learned potential (OrbMol-v2, with a cheap continuum), with single points and forces by B3LYP-D4 in C-PCM water in PySCF (24 atoms): 390 s on 16 vCPUs (AMD EPYC).", "vibrations by B3LYP-D4 in C-PCM water, in PySCF (24 atoms): 746 s on 16 vCPUs (AMD EPYC).", "def2-TZVPD single points in PySCF, in three functionals in SMD water (60 atoms): 1,301 s on 32 vCPUs (AMD EPYC)."]}